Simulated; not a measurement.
{"material": "HfC on AlGaN₂(0001)", "family": "contacts to nitride semiconductors", "design": {"semiconductor": "AlGaN2", "face": "(0001)", "contact": "HfC"}, "name": "HfC on AlGaN₂(0001)", "semiconductor": "AlGaN2", "semiconductor_face": "(0001)", "contact": "HfC", "contact_structure": "rock salt", "contact_space_group": "Fm-3m", "spin": "none, so any magnetic order is left out", "terminating_element": null, "segregated_element": null, "method": "Periodic cells of alternating semiconductor and contact, each with two interfaces and its own orientation of the contact, which takes the strain. The learned potential PET-MAD chose each cell's endings and arrangement. Our DFT code then relaxed all but the semiconductor's middle in r²SCAN (PAW, 480 eV). A barrier joins r²SCAN's Fermi level to the bulk's HSE06 band edges through the electrostatic potential in that middle, with spin–orbit coupling in the valence edge. It is the named face's, and the interface energy is the mean of that face's and the opposite one's. The interface energy is against the bulk semiconductor and the strained contact, whose strain energy is the learned potential's, at the chemical potentials given, which are in the middle of any range that is left free, and against the pure element for any added atoms. That with no reservoir has each cell at the potentials that favour it least, of those that the two crystals allow with the difference between the two mixed elements held as given. A relaxation has settled once its forces are under 0.12 eV/Å and the next step promises under 0.03 eV, or once they are under 0.35 eV/Å and two steps have gained under 0.03 eV.", "check_against_measurements": {"summary": "This method failed its comparison with measurements on such contacts. Against published electron barriers of 13 contacts on GaN and AlN, it was 1.16 eV off (root mean square), though studies of n-type and p-type layers differ by more than that among themselves. Within one study, the difference between two contacts was 1.00 eV off, which is worse than the 0.42 eV of predicting none. AlGaN₂, BN, most compounds and interface energies are unchecked. That comparison came before the search was made to favour stoichiometric faces, and a rerun of most of its cases was still worse than predicting none. The calculated gaps of GaN and AlN are 3.15 and 5.61 eV, against a measured 3.43 (Liu et al., MRS Proceedings) and 6.02 (Physical Review B 82, 075208, 2010). So these values are this method's, and aren't known to be a real contact's.", "properties": {}}, "notes": ["across this face the ordered alloy is a stack of pure planes, and each face is tried with only three of its four endings, so which parent compound's layer the contact meets, and a surplus of up to a plane, needn't be a preference", "on this polar face the barrier is rough, as the potential's slope in the semiconductor's middle is followed in a straight line to the face", "every interface is clean and at 0 K; the search lets the outer 3 to 4 Å of each crystal mix, which for a reactive metal can take up most or all of the contact, as that may be only 11 Å thick", "the search is short and can miss the lowest arrangement, and the barriers have no image lowering or band bending", "the k-mesh is shifted to leave out the zone's centre, so states at a band's very edge aren't sampled; a negative barrier means that the Fermi level lies in the band, and its size is rough", "VASP supplied the band edges' small steps from the k-mesh to the true extrema, and the spin–orbit shift", "the two mixed elements' chemical potentials differ as the energies of formation of AlN and GaN do, or as nearly as the contact allows", "in choosing the cells, any more or less N than a stoichiometric face has was priced at whichever end of the semiconductor's range of chemical potentials favours it least", "AlGaN₂ is an ordered crystal, which stands for the alloy with equal parts", "the search could add or remove outer atoms, so the element that meets the contact needn't be the one that usually ends this face"], "caution": "Some of these results are doubtful; see the notes after them.", "electron_barrier_eV": 3.09, "hole_barrier_eV": 1.09, "hse06_band_gap_eV": 4.18, "interface_energy_J_per_m2": -1.17, "interface_energy_with_no_reservoir_J_per_m2": 1.21, "values_are": "means over the cells", "cells_without_a_result": 0, "barrier_standard_error_eV": 0.19, "barrier_standard_error_is": "from the 0.27 eV by which such a contact's cells usually scatter", "chemical_potentials_against_the_elements_eV": {"Al": -2.6, "Ga": -0.65, "N": -0.65, "Hf": -1.14, "C": -1.14}, "cells": [{"contact_face": "(111)", "contact_strains_percent": [-4.1, -4.1], "area_angstrom2": 25.7, "formula": "C15Al12Ga15Hf20N30", "electron_barrier_eV": 3.06, "hole_barrier_eV": 1.12, "interface_energy_J_per_m2": -1.29, "rough_electron_barrier_at_the_opposite_face_eV": 1.21, "k_mesh": [6, 6, 1], "largest_force_eV_per_angstrom": 0.109, "relaxation_settled": true, "thickest_mixed_layer_angstrom": 1.1, "contact_atoms": 35, "contact_atoms_over_3.6_angstrom_from_the_semiconductors": 21, "structure_from_the_learned_potential": {"lattice_angstrom": [[0.0, 5.448, 0.0], [-4.718, -2.724, 0.0], [1.574, -0.911, 41.851]], "species": ["Hf", "Hf", "Hf", "C", "C", "C", "Hf", "Hf", "Hf", "N", "N", "N", "Hf", "Hf", "Ga", "Ga", "Ga", "N", "N", "N", "Al", "Al", "Al", "N", "N", "N", "Ga", "Ga", "Ga", "N", "N", "N", "Al", "Al", "Al", "N", "N", "N", "Ga", "Ga", "Ga", "N", "N", "N", "Al", "Al", "Al", "N", "N", "N", "Ga", "Ga", "Ga", "N", "N", "N", "Al", "Al", "Al", "N", "N", "N", "Ga", "Ga", "Ga", "N", "N", "N", "Hf", "Hf", "Hf", "C", "C", "C", "Hf", "Hf", "Hf", "C", "C", "C", "Hf", "Hf", "Hf", "C", "C", "C", "Hf", "Hf", "Hf", "C", "C", "C"], "cartesian_positions_angstrom": [[-3.145, 0.0, -17.328], [0.0, 0.0, -17.313], [-1.572, 2.724, -17.313], [-1.566, 0.911, -15.928], [-0.009, 3.634, -15.927], [-3.146, 3.62, -15.927], [-3.144, 1.778, -14.6], [-4.684, -0.889, -14.601], [-1.605, -0.888, -14.599], [-0.068, 3.671, -13.15], [-1.504, 0.946, -13.147], [-3.144, 3.553, -13.148], [0.001, 0.0, -12.056], [-1.571, 2.723, -12.057], [-4.719, -0.912, -9.849], [-3.145, 1.811, -9.849], [-1.577, -0.911, -9.85], [0.001, 1.816, -7.898], [-3.145, 1.815, -7.898], [-1.572, -0.908, -7.898], [0.001, -0.0, -7.31], [-1.572, 2.724, -7.31], [-3.145, -0.0, -7.314], [-3.147, 0.001, -5.436], [-0.001, 0.0, -5.434], [-1.574, 2.725, -5.434], [-4.718, -0.907, -4.75], [-1.574, 4.541, -4.75], [-3.146, 1.816, -4.75], [-4.718, -0.908, -2.798], [-1.573, 4.54, -2.798], [-3.145, 1.816, -2.798], [-3.145, 0.0, -2.226], [0.0, 0.0, -2.226], [-1.573, 2.724, -2.226], [-3.145, 0.0, -0.334], [0.0, 0.0, -0.334], [-1.573, 2.724, -0.334], [-4.718, -0.908, 0.334], [-1.573, 4.54, 0.334], [-3.145, 1.816, 0.334], [-4.718, -0.908, 2.3], [-1.573, 4.54, 2.3], [-3.145, 1.816, 2.3], [-3.145, 0.0, 2.872], [0.0, 0.0, 2.872], [-1.573, 2.724, 2.872], [-3.147, 0.001, 4.766], [-0.001, 0.001, 4.766], [-1.574, 2.725, 4.766], [-4.719, -0.907, 5.43], [-1.574, 4.541, 5.43], [-3.146, 1.817, 5.43], [0.0, 1.817, 7.392], [-3.146, 1.817, 7.392], [-1.573, -0.907, 7.392], [0.0, 0.001, 7.967], [-3.145, 0.001, 7.967], [-1.573, 2.725, 7.967], [-1.574, 2.726, 9.859], [-4.719, -2.722, 9.859], [-3.146, 0.002, 9.859], [-4.718, -0.906, 10.526], [-1.573, -0.906, 10.526], [-3.146, 1.818, 10.526], [-4.717, -0.907, 12.453], [-1.572, -0.907, 12.453], [-3.144, 1.817, 12.453], [-4.718, -2.723, 13.531], [-3.145, 0.001, 13.531], [-1.572, 2.725, 13.531], [-4.718, 0.907, 14.975], [-3.146, -1.817, 14.975], [-1.573, 0.907, 14.975], [-1.572, -0.908, 16.315], [-4.717, -0.908, 16.315], [-3.145, 1.816, 16.315], [-1.573, 2.721, 17.699], [-0.0, 5.445, 17.699], [-3.146, -0.003, 17.699], [-4.717, 0.907, 19.064], [-3.144, -1.817, 19.064], [-1.572, 0.907, 19.064], [-3.145, 1.812, 20.436], [-1.572, 4.536, 20.435], [0.0, 1.812, 20.436], [-1.571, 2.722, 21.803], [-4.716, -2.725, 21.803], [-3.144, -0.001, 21.803], [0.0, 3.628, 23.174], [-3.144, 3.628, 23.174], [-1.572, 0.903, 23.174]]}, "structure_relaxed_in_r2scan": {"lattice_angstrom": [[0.0, 5.448, 0.0], [-4.718, -2.724, 0.0], [1.568, -0.906, 41.853]], "species": ["Hf", "Hf", "Hf", "C", "C", "C", "Hf", "Hf", "Hf", "N", "N", "N", "Hf", "Hf", "Ga", "Ga", "Ga", "N", "N", "N", "Al", "Al", "Al", "N", "N", "N", "Ga", "Ga", "Ga", "N", "N", "N", "Al", "Al", "Al", "N", "N", "N", "Ga", "Ga", "Ga", "N", "N", "N", "Al", "Al", "Al", "N", "N", "N", "Ga", "Ga", "Ga", "N", "N", "N", "Al", "Al", "Al", "N", "N", "N", "Ga", "Ga", "Ga", "N", "N", "N", "Hf", "Hf", "Hf", "C", "C", "C", "Hf", "Hf", "Hf", "C", "C", "C", "Hf", "Hf", "Hf", "C", "C", "C", "Hf", "Hf", "Hf", "C", "C", "C"], "cartesian_positions_angstrom": [[-3.142, -0.001, -17.332], [0.002, -0.0, -17.321], [-1.571, 2.724, -17.321], [-1.558, 0.914, -15.943], [-0.007, 3.637, -15.939], [-3.142, 3.618, -15.943], [-3.143, 1.769, -14.619], [-4.675, -0.886, -14.618], [-1.613, -0.884, -14.621], [-0.089, 3.684, -13.163], [-1.478, 0.962, -13.155], [-3.144, 3.524, -13.155], [0.006, -0.006, -12.043], [-1.564, 2.722, -12.043], [-4.738, -0.892, -9.842], [-3.169, 1.825, -9.842], [-1.554, -0.918, -9.837], [-0.002, 1.817, -7.885], [-3.147, 1.817, -7.885], [-1.57, -0.909, -7.882], [0.0, 0.001, -7.313], [-1.574, 2.723, -7.313], [-3.145, 0.0, -7.317], [-3.146, 0.0, -5.427], [-0.0, 0.001, -5.425], [-1.574, 2.724, -5.424], [-4.718, -0.907, -4.754], [-1.573, 4.54, -4.754], [-3.146, 1.816, -4.754], [-4.718, -0.908, -2.798], [-1.573, 4.54, -2.798], [-3.145, 1.816, -2.798], [-3.145, 0.0, -2.226], [0.0, 0.0, -2.226], [-1.573, 2.724, -2.226], [-3.145, 0.0, -0.334], [0.0, 0.0, -0.334], [-1.573, 2.724, -0.334], [-4.718, -0.908, 0.334], [-1.573, 4.54, 0.334], [-3.145, 1.816, 0.334], [-4.718, -0.908, 2.3], [-1.573, 4.54, 2.3], [-3.145, 1.816, 2.3], [-3.145, 0.0, 2.872], [0.0, 0.0, 2.872], [-1.573, 2.724, 2.872], [-3.145, 0.0, 4.756], [-0.0, 0.0, 4.756], [-1.573, 2.724, 4.756], [-4.718, -0.908, 5.434], [-1.573, 4.54, 5.434], [-3.146, 1.816, 5.434], [0.0, 1.817, 7.384], [-3.146, 1.817, 7.384], [-1.572, -0.907, 7.384], [0.0, 0.001, 7.973], [-3.145, 0.001, 7.973], [-1.573, 2.725, 7.973], [-1.573, 2.725, 9.857], [-4.718, -2.723, 9.857], [-3.146, 0.001, 9.857], [-4.718, -0.907, 10.53], [-1.573, -0.907, 10.53], [-3.145, 1.817, 10.53], [-4.718, -0.907, 12.454], [-1.573, -0.907, 12.454], [-3.146, 1.817, 12.454], [-4.721, -2.721, 13.518], [-3.148, 0.003, 13.518], [-1.576, 2.727, 13.518], [-4.716, 0.907, 14.98], [-3.144, -1.817, 14.98], [-1.571, 0.907, 14.98], [-1.573, -0.907, 16.313], [-4.718, -0.907, 16.313], [-3.146, 1.817, 16.313], [-1.572, 2.723, 17.703], [0.001, 5.447, 17.703], [-3.145, -0.001, 17.702], [-4.717, 0.907, 19.071], [-3.144, -1.816, 19.072], [-1.572, 0.907, 19.072], [-3.145, 1.815, 20.434], [-1.572, 4.539, 20.435], [0.0, 1.816, 20.434], [-1.573, 2.723, 21.809], [-4.718, -2.724, 21.809], [-3.146, 0.0, 21.811], [-0.003, 3.633, 23.17], [-3.144, 3.632, 23.171], [-1.573, 0.906, 23.171]]}}, {"contact_face": "(111)", "contact_strains_percent": [-4.1, -4.1], "area_angstrom2": 25.7, "formula": "C15Al12Ga12Hf20N27", "electron_barrier_eV": 3.13, "hole_barrier_eV": 1.06, "interface_energy_J_per_m2": -1.06, "rough_electron_barrier_at_the_opposite_face_eV": 1.12, "k_mesh": [6, 6, 1], "largest_force_eV_per_angstrom": 0.059, "relaxation_settled": true, "thickest_mixed_layer_angstrom": 1.3, "contact_atoms": 35, "contact_atoms_over_3.6_angstrom_from_the_semiconductors": 21, "structure_from_the_learned_potential": {"lattice_angstrom": [[0.0, 5.448, 0.0], [-4.718, -2.724, 0.0], [-1.577, -2.719, 39.337]], "species": ["Hf", "Hf", "Hf", "C", "C", "C", "Hf", "Hf", "Hf", "N", "N", "N", "Hf", "Hf", "Ga", "Ga", "Ga", "N", "N", "N", "Al", "Al", "Al", "N", "N", "N", "Ga", "Ga", "Ga", "N", "N", "N", "Al", "Al", "Al", "N", "N", "N", "Ga", "Ga", "Ga", "N", "N", "N", "Al", "Al", "Al", "N", "N", "N", "Ga", "Ga", "Ga", "N", "N", "N", "Al", "Al", "Al", "N", "N", "N", "Hf", "Hf", "Hf", "C", "C", "C", "Hf", "Hf", "Hf", "C", "C", "C", "Hf", "Hf", "Hf", "C", "C", "C", "Hf", "Hf", "Hf", "C", "C", "C"], "cartesian_positions_angstrom": [[-0.012, 0.003, -17.42], [-3.145, 0.003, -17.421], [-1.578, 2.717, -17.42], [-1.58, -0.862, -15.987], [-0.048, 1.792, -15.986], [-3.112, 1.792, -15.986], [-0.008, 3.631, -14.82], [-3.153, -1.817, -14.82], [-1.58, 0.909, -14.489], [-3.302, -0.089, -13.295], [-1.579, 2.897, -13.295], [-4.573, 2.635, -13.292], [-3.151, 3.632, -12.003], [-4.725, 0.906, -12.002], [-1.574, 4.473, -9.848], [-3.2, 1.844, -9.85], [-4.665, -0.88, -9.848], [-1.572, 4.54, -7.902], [-3.144, 1.816, -7.903], [0.001, 1.816, -7.902], [-3.142, 0.002, -7.312], [-1.572, 2.721, -7.312], [-0.002, 0.001, -7.312], [-3.146, 0.002, -5.438], [-0.002, 0.001, -5.437], [-1.573, 2.724, -5.437], [-4.718, -0.907, -4.751], [-1.574, 4.54, -4.751], [-3.147, 1.818, -4.751], [-4.718, -0.908, -2.798], [-1.573, 4.54, -2.798], [-3.145, 1.816, -2.798], [-3.145, 0.0, -2.226], [0.0, 0.0, -2.226], [-1.573, 2.724, -2.226], [-3.145, 0.0, -0.334], [0.0, 0.0, -0.334], [-1.573, 2.724, -0.334], [-4.718, -0.908, 0.334], [-1.573, 4.54, 0.334], [-3.145, 1.816, 0.334], [-4.718, -0.908, 2.3], [-1.573, 4.54, 2.3], [-3.145, 1.816, 2.3], [-3.145, 0.0, 2.872], [0.0, 0.0, 2.872], [-1.573, 2.724, 2.872], [-3.146, 0.001, 4.765], [-0.001, 0.001, 4.765], [-1.574, 2.725, 4.765], [-4.719, -0.907, 5.432], [-1.573, 4.541, 5.432], [-3.146, 1.817, 5.432], [-3.146, 1.816, 7.388], [-0.001, 1.816, 7.388], [-1.574, -0.908, 7.388], [-0.001, -0.0, 7.975], [-1.574, 2.724, 7.976], [-3.146, -0.0, 7.976], [-0.002, -0.0, 9.846], [-1.574, 2.724, 9.846], [-3.147, -0.0, 9.846], [-0.002, 1.817, 10.932], [-1.575, -0.907, 10.932], [-3.147, 1.817, 10.932], [-1.576, 0.908, 12.375], [-0.004, 3.632, 12.375], [-3.149, -1.816, 12.375], [-3.15, 0.001, 13.714], [-0.004, 0.001, 13.714], [-1.577, 2.725, 13.714], [-3.152, 1.817, 15.1], [-0.006, 1.817, 15.1], [-1.579, -0.907, 15.1], [-1.579, 0.91, 16.462], [-3.152, -1.814, 16.463], [-0.007, 3.634, 16.462], [-0.008, 0.002, 17.837], [-1.58, 2.726, 17.837], [-3.154, 0.002, 17.837], [-3.154, 1.82, 19.197], [-0.008, 1.82, 19.197], [-1.581, -0.904, 19.197], [-1.583, 0.911, 20.577], [-3.155, -1.813, 20.58], [-0.01, 3.635, 20.577]]}, "structure_relaxed_in_r2scan": {"lattice_angstrom": [[0.0, 5.448, 0.0], [-4.718, -2.724, 0.0], [-1.576, -2.722, 39.315]], "species": ["Hf", "Hf", "Hf", "C", "C", "C", "Hf", "Hf", "Hf", "N", "N", "N", "Hf", "Hf", "Ga", "Ga", "Ga", "N", "N", "N", "Al", "Al", "Al", "N", "N", "N", "Ga", "Ga", "Ga", "N", "N", "N", "Al", "Al", "Al", "N", "N", "N", "Ga", "Ga", "Ga", "N", "N", "N", "Al", "Al", "Al", "N", "N", "N", "Ga", "Ga", "Ga", "N", "N", "N", "Al", "Al", "Al", "N", "N", "N", "Hf", "Hf", "Hf", "C", "C", "C", "Hf", "Hf", "Hf", "C", "C", "C", "Hf", "Hf", "Hf", "C", "C", "C", "Hf", "Hf", "Hf", "C", "C", "C"], "cartesian_positions_angstrom": [[-0.005, 0.001, -17.414], [-3.144, 0.001, -17.413], [-1.574, 2.72, -17.413], [-1.576, -0.87, -15.981], [-0.036, 1.797, -15.981], [-3.114, 1.796, -15.977], [-0.003, 3.632, -14.804], [-3.149, -1.816, -14.804], [-1.575, 0.908, -14.485], [-3.296, -0.087, -13.288], [-1.575, 2.895, -13.288], [-4.572, 2.638, -13.294], [-3.156, 3.631, -12.006], [-4.724, 0.915, -12.006], [-1.558, 4.481, -9.847], [-3.208, 1.852, -9.847], [-4.66, -0.892, -9.846], [-1.572, 4.539, -7.89], [-3.148, 1.817, -7.89], [0.001, 1.816, -7.89], [-3.144, 0.001, -7.318], [-1.573, 2.722, -7.318], [-0.001, 0.001, -7.316], [-3.145, 0.0, -5.429], [-0.001, 0.001, -5.428], [-1.573, 2.723, -5.429], [-4.718, -0.907, -4.754], [-1.573, 4.54, -4.754], [-3.146, 1.816, -4.754], [-4.718, -0.908, -2.798], [-1.573, 4.54, -2.798], [-3.145, 1.816, -2.798], [-3.145, 0.0, -2.226], [0.0, 0.0, -2.226], [-1.573, 2.724, -2.226], [-3.145, 0.0, -0.334], [0.0, 0.0, -0.334], [-1.573, 2.724, -0.334], [-4.718, -0.908, 0.334], [-1.573, 4.54, 0.334], [-3.145, 1.816, 0.334], [-4.718, -0.908, 2.3], [-1.573, 4.54, 2.3], [-3.145, 1.816, 2.3], [-3.145, 0.0, 2.872], [0.0, 0.0, 2.872], [-1.573, 2.724, 2.872], [-3.146, 0.0, 4.757], [-0.001, 0.0, 4.757], [-1.573, 2.724, 4.757], [-4.719, -0.908, 5.435], [-1.573, 4.54, 5.435], [-3.146, 1.816, 5.435], [-3.146, 1.816, 7.388], [-0.001, 1.816, 7.388], [-1.574, -0.908, 7.388], [-0.001, 0.0, 7.976], [-1.574, 2.724, 7.976], [-3.147, 0.0, 7.976], [-0.002, 0.0, 9.846], [-1.575, 2.724, 9.846], [-3.148, 0.0, 9.846], [-0.0, 1.815, 10.91], [-1.573, -0.909, 10.91], [-3.146, 1.816, 10.91], [-1.578, 0.91, 12.373], [-0.006, 3.634, 12.373], [-3.151, -1.814, 12.374], [-3.15, 0.001, 13.704], [-0.004, 0.002, 13.704], [-1.577, 2.725, 13.705], [-3.151, 1.819, 15.098], [-0.006, 1.818, 15.097], [-1.579, -0.906, 15.098], [-1.579, 0.91, 16.46], [-3.151, -1.814, 16.461], [-0.006, 3.634, 16.46], [-0.007, 0.002, 17.832], [-1.578, 2.726, 17.832], [-3.152, 0.003, 17.833], [-3.15, 1.818, 19.191], [-0.005, 1.817, 19.192], [-1.578, -0.907, 19.191], [-1.578, 0.912, 20.571], [-3.151, -1.814, 20.58], [-0.007, 3.633, 20.571]]}}], "notes_on_the_results": {"notes": ["in cells 1 and 2 the two interfaces together hold much more N than the semiconductor's formula gives, as the search could add and remove atoms; a real contact with less N to draw on could have another barrier", "a negative interface energy may mean that the two crystals gain by reacting, or may come from where a free chemical potential was put in its range. The barrier is that of the arrangements found, and another search could give a different one", "the search could add or remove atoms at the chemical potentials given, as if from a reservoir, and the interface energy includes what that gained; had the two crystals been their only source, with pure elements left over or the alloy's proportions shifted, the same cells would give 1.21 J/m², or less if those elements reacted in turn"]}, "run_times": ["structure search with the learned potential PET-MAD, 3 runs (86 to 194 atoms): 355 to 1,103 s each on 16 vCPUs (AMD EPYC, Intel Xeon).", "r²SCAN relaxation in our DFT code, 2 runs (86 to 92 atoms): 117 to 119 s each on 16 vCPUs (AMD EPYC).", "r²SCAN single point in our DFT code (92 atoms): 528 s on 16 vCPUs (Intel Xeon).", "r²SCAN single point in our DFT code (86 atoms): 75 s on 16 vCPUs (AMD EPYC)."]}